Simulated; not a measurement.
{"formula": "MoRu3", "space_group": "Pmm2", "property": "optical response and colour of a metal", "method": {"name": "r²SCAN", "program": "dft", "known_error": "In our tests on 21 metals, its reflectance near 633 nm missed the measured one by 4 percentage points in the median, but by 19 to 28 in copper, TiN and AuAl₂, and in an earlier test by 38 in VN."}, "notes": ["The spectrum is that of independent particles, without local fields or spin–orbit coupling. The free electrons' damping isn't calculated, but taken as 0.1 eV. The transitions between bands are smeared by 0.1 eV, and their lifetimes, which would smooth peaks and dips, are left out.", "A reflectance is a flat surface's at normal incidence, and the colour is that of its mirror reflection in daylight. They and ε are means over polarisations. The film is free-standing and has that mean ε, and the sunlight is AM1.5G. The sphere is far smaller than the wavelength, and a value for a range is a mean over photon energy. The dip is the lowest clear local minimum from 390 to 750 nm, and its place is only rough.", "The lowest plasmon is taken as the first energy at which ε₁ rises through zero with an ε₂ under 2, or under 5 if that zero is sharp. The strongest peak of energy loss can lie far higher. Over 8 eV ε₁ often grazes zero, so the plasmon can be many eV wide, and another zero could have counted. Its energy hasn't been tested against measurement."], "caution": "The crystal's structure or ground state is in some doubt; see the notes after the results.", "values": {"unscreened_plasma_energy_of_free_electrons_eV": 6.81, "least_unscreened_plasma_energy_over_polarisations_eV": 6.18, "polarisation_of_plasmon_and_onset": "along a", "lowest_plasmon_eV": 11.11, "interband_onset_eV": null, "reflectance_percent": {"450 nm": 69, "550 nm": 66, "633 nm": 66, "650 nm": 66}, "permittivity_at_633_nm": {"ε1": -0.17, "ε2": 43}, "dip_in_reflectance": {"wavelength_nm": 610, "reflectance_percent": 66}, "interband_ε2": {"0.5 eV": 127, "0.75 eV": 62, "1 eV": 58, "1.25 eV": 49, "1.5 eV": 46, "2 eV": 43, "3 eV": 32, "5 eV": 12}, "plasmonic_quality_−ε1/ε2_at_633_nm": 0.0, "colour_CIELAB": {"L*": 85, "a*": 0, "b*": -2, "C*": 2}, "sunlight_absorbed_by_an_opaque_piece_percent": 30, "daylight_through_a_10_nm_film_percent": 8, "width_of_hyperbolic_range_eV": 0.0, "absorption_of_a_small_sphere_in_water_um2_per_um3": {"400 to 700 nm": 6.5, "700 to 1350 nm": 2.8}, "mean_interband_ε2_from_800_to_2500_nm": 61}, "structure": {"cell": {"a": 2.746, "b": 4.328, "c": 4.708}, "sites": [["Mo", "1a", 0, 0, 0], ["Ru", "1b", 0, 0.5, 0.3373], ["Ru", "1c", 0.5, 0, 0.4903], ["Ru", "1d", 0.5, 0.5, 0.8324]], "relaxed_in": "r²SCAN", "starting_structure": "a calculated one from the Alexandria database"}, "ground_state": {"method": "r²SCAN", "program": "dft", "energy_above_hull_meV_per_atom": 36, "magnetic_order": "none"}, "notes_on_the_results": {"notes": ["The free electrons' plasma energy is 6.81 eV (7.4 along a, 6.8 along b and 6.2 along c). The plasmon is given for light polarised along a, where the crystal conducts best. That polarisation's ε₁ first rises through zero at 1.26 eV, but with an ε₂ of 45 that is too damped to count as a plasmon. The lowest zero that is sharp, or has little loss, is the plasmon at 11.11 eV.", "For light polarised along a, the ε₂ of the transitions between bands is already over 1 at 0.3 eV, the lowest energy that is looked at, so no onset is given. A clear window, in which it stays under 1 just above the plasmon, is looked for only where the plasmon lies under 5 eV.", "At 633 nm, by axis, ε is 0.65 + 50i along a, −11 + 40i along b and 9.4 + 40i along c. Depending on the polarisation, it reflects 67% along a, 69% along b and 61% along c, a contrast of 7 points by the unrounded values.", "The absorption of a small sphere of it in water has no strong, clear peak between 0.5 and 5 eV, but rises to 28 μm² per μm³ by 5 eV. The sphere's plasmon needs ε₁ near −3.5 and a small ε₂.", "From 1.23 eV to 2.48 eV, ε₁ is negative for one polarisation and positive for another. But to count as hyperbolic it has to be larger in size than ε₂ in both, and no such range is 0.05 eV wide. Within that stretch it comes nearest at 2.08 eV, where ε is −0.01 + 49i along a, −10 + 39i along b and 11 + 41i along c.", "The remaining notes are on the crystal's structure and ground state.", "The crystal lies 36 meV per atom above another structure of this formula, one from the Materials Project in space group P6_3/mmc."]}, "run_times": {"this_property": ["r²SCAN single point with independent-particle optics (4 atoms, 1,078 k-points, 39 empty bands): 24 min on 4 vCPUs (AMD EPYC)."]}}